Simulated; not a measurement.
{"reaction": "Rh(Me-amd)(CO)2 + H2 → RhH(CO)2 + HMe-amd", "what": "Exchange of Me-amd in dicarbonyl(N,N'-dimethylacetamidinato)rhodium with H2, in the gas", "ligands": {"Me-amd": "N,N'-dimethylacetamidinato", "CO": "carbonyl"}, "about": "Each species is calculated as one uncharged molecule in vacuum, in its lowest form found, whatever its form in a real solid, liquid or vapour. Molecules are chosen to fill series, and some have never been made.", "series": ["Exchange of X in Rh(CO)2X with H2, in the gas"], "method": {"program": "The DFT code, in Gaussian basis sets, with all electrons and scalar relativity (X2C).", "structures": "Shapes, conformers and spins were searched with the learned potential OrbMol-v2. The lowest few of each spin were then relaxed in PBE0-D3(BJ), which also gave the harmonic vibrations. That used x2c-TZVPPall on C and H, and the energies' basis on other atoms.", "energies": "Single points on those structures, each with a search for lower electronic states, in x2c-TZVPPall (quadruple zeta from K on) with added diffuse functions, and with no counterpoise correction. Open shells are unrestricted, and so is a singlet where that lowers it. Each species has the spin that is lowest in ωB97M-V, which is the main method. ωB97M(2) is a double hybrid. Its second-order term can fail badly for a partly filled d shell, above all in the first row.", "CCSD(T)": "On restricted Hartree–Fock orbitals, in x2c-TZVPPall, plus MP2's change on going to x2c-QZVPPall with added diffuse functions. Hf to Hg instead have cc-pwCVTZ-PP and cc-pwCVQZ-PP, with core potentials. The valence is correlated, with any shells just under it, and the rest is frozen. It isn't extrapolated to a complete basis.", "thermal_terms": "An ideal gas at 1 bar, of rigid rotors with PBE0-D3(BJ)'s unscaled harmonic vibrations. The entropy of modes under about 100 cm⁻¹ is damped by Grimme's formula. Only one conformer counts, so entropies and free energies of floppy molecules are rough. All the methods share these terms, and the spin–orbit shift.", "charges_and_bond_orders": "Intrinsic charges and spin populations come from the DFT code's own form of intrinsic atomic orbitals, and bond orders are Wiberg–Mayer indices in similar orbitals.", "spin_orbit_coupling": "Its shift is that of self-consistent two-component PBE0, in a triple-zeta basis with spin–orbit core potentials on heavy atoms. A light degenerate radical has its first-order lowering instead, and a free F, Cl or Br atom has its hydride's shift plus that lowering (an atom's from the DFT code's built-in PBE atom)."}, "check_against_measurements": "This reaction counts as unchecked, as the check had too few cases like it. On 30 measured exchange enthalpies (nearly all the mean, per ligand, of replacing all of a centre's halides, methyls or hydrides with HF or water), ωB97M-V is off by a mean of 5 kJ/mol (11%), and passes the marks that were set beforehand.", "check_of_the_search": "Of 139 random reactions that were searched again, with 2.5 times the effort and other random starts, 0 of 263 species and 2 of 32 saddles came out over 4 kJ/mol lower. The largest fall in a barrier was 41 kJ/mol (13%). The reaction enthalpies moved by a mean of 0.1 kJ/mol (0.04%). That leaves out 1 whose repeat hadn't ended.", "products_less_reactants": {"enthalpy_at_298_K_kJ_per_mol": {"ωB97M-V": 114.4, "PBE0-D3(BJ)": 119.4, "r²SCAN-D4": 136.7, "ωB97M(2)": 143.4, "CCSD(T)": 138.0}, "agreement": "The 5 values agree on its sign. They span 29 kJ/mol, or 25% of ωB97M-V's.", "its_parts_kJ_per_mol": {"ωB97M-V electronic energy": 102.9, "spin–orbit shift": 0.0, "PBE0-D3(BJ) zero-point energy": 16.6, "heating to 298 K": -5.2}, "PBE0-D3(BJ)_entropy_at_298_K_J_per_mol_K": 75, "ωB97M-V_Gibbs_energy_at_1_bar_kJ_per_mol": {"298 K": 92, "500 K": 74, "700 K": 58}, "D3(BJ)_dispersion's_part_of_PBE0's_value_kJ_per_mol": 13.2}, "barrier": {"path": "One step, in the reactant's spin, in which one molecule of the co-reactant binds to the centre, and passes a hydrogen to the leaving ligand's donor atom. No other mechanism was searched, and one may be faster. Oxidative addition followed by reductive elimination, a common path on a centre with d electrons to spare, wasn't searched.", "search": "It's the lowest found in 80 tries with the learned potential OrbMol-v2, refined in PBE0-D3(BJ). It was followed downhill to both sides in PBE0-D3(BJ) too. ", "check_against_measurements": "This kind of step is unchecked, as the check had no such case. A check on 9 measured activation energies (of β-hydride elimination from alkyls of B, Al and Ga, and of the decay of SiH4, Si2H6 and GeH4) missed its marks, as only 5 gave a saddle in PBE0. With ωB97M-V added for such saddles, 9 of the same cases give one, and ωB97M-V is off by a mean of 10 kJ/mol (6.3%), and most on Si2H6, whose saddle lies under its products. Its changes between like molecules are 83% off, and too few are clear for a verdict.", "notes": ["In enthalpy the saddle lies below the separate products, so parting those takes more than this barrier."], "from_the_separate_reactants_to_the_saddle_without_tunnelling": {"enthalpy_at_298_K_kJ_per_mol": {"ωB97M-V": 75.4, "PBE0-D3(BJ)": 68.5, "r²SCAN-D4": 68.8, "ωB97M(2)": 78.9, "CCSD(T)": 79.1}, "agreement": "The 5 values agree on its sign. They span 11 kJ/mol, or 14% of ωB97M-V's.", "its_parts_kJ_per_mol": {"ωB97M-V electronic energy": 69.8, "spin–orbit shift": 0.0, "PBE0-D3(BJ) zero-point energy": 13.4, "heating to 298 K": -7.7}, "PBE0-D3(BJ)_entropy_at_298_K_J_per_mol_K": -120, "ωB97M-V_Gibbs_energy_at_1_bar_kJ_per_mol": {"298 K": 111, "500 K": 136, "700 K": 160}, "D3(BJ)_dispersion's_part_of_PBE0's_value_kJ_per_mol": -5.9}, "saddle_in_PBE0-D3(BJ)": {"imaginary_wavenumber_cm⁻¹": 141, "breaking": [{"bond": "H–H", "length_Å": 0.813, "order": 0.74}, {"bond": "Rh–N", "length_Å": 2.557, "order": 0.09}], "forming": [{"bond": "N–H", "length_Å": 1.941, "order": 0.08}, {"bond": "Rh–H", "length_Å": 1.891, "order": 0.12}], "moving_hydrogen's_intrinsic_charge_e": 0.05, "centre's_intrinsic_charge_e": 0.5, "atoms_Å": "Rh 0.000 0.000 0.000; C 0.880 -2.988 -2.359; N 0.505 -2.187 -1.226; C 0.307 -2.705 -0.045; C 0.433 -4.161 0.290; N -0.044 -1.828 0.900; C -0.249 -2.214 2.268; H 0.193 -3.822 -2.555; H 0.883 -2.360 -3.250; H 1.890 -3.405 -2.260; H -0.540 -4.578 0.562; H 0.830 -4.730 -0.546; H 1.093 -4.298 1.149; H -0.923 -3.073 2.359; H -0.709 -1.389 2.810; H 0.686 -2.468 2.784; C 0.003 1.629 -0.893; O 0.007 2.630 -1.435; C 0.848 0.776 1.415; O 1.361 1.248 2.317; H -1.542 -0.432 -1.006; H -1.011 -0.976 -1.292"}}, "rates": {"method": "Transition-state theory for this one path, with no tunnelling or recrossing, for a free precursor molecule in 100 Pa of the co-reactant. It's capped where the step or its reverse would outrun the collisions of hard spheres 5 Å across. Oxidative addition followed by reductive elimination, a common path on a centre with d electrons to spare, wasn't searched. It's the forward rate alone, in the high-pressure limit, so a small molecule at a reactor's pressure can be far slower, and a surface far faster. The rates aren't checked against measurements, and an error of 10 kJ/mol changes one 8-fold at 300 °C. The methods share their entropies, whose error can be tenfold too, and isn't in the spread.", "200 °C": {"log10_of_the_rate_per_s": {"ωB97M-V": -4.6, "PBE0-D3(BJ)": -3.8, "r²SCAN-D4": -4.2, "ωB97M(2)": -5.0, "CCSD(T)": -5.0}, "spread_across_methods_in_powers_of_ten": 1.2, "in_ωB97M-V": {"set_by": "the saddle", "ΔH_kJ_per_mol": 73, "log10_of_the_prefactor_of_exp(−ΔH/RT)_per_s": 3.5}}, "300 °C": {"log10_of_the_rate_per_s": {"ωB97M-V": -3.1, "PBE0-D3(BJ)": -2.5, "r²SCAN-D4": -2.5, "ωB97M(2)": -3.4, "CCSD(T)": -3.4}, "spread_across_methods_in_powers_of_ten": 1.0, "in_ωB97M-V": {"set_by": "the saddle", "ΔH_kJ_per_mol": 73, "log10_of_the_prefactor_of_exp(−ΔH/RT)_per_s": 3.5}}, "400 °C": {"log10_of_the_rate_per_s": {"ωB97M-V": -2.0, "PBE0-D3(BJ)": -1.5, "r²SCAN-D4": -1.5, "ωB97M(2)": -2.3, "CCSD(T)": -2.3}, "spread_across_methods_in_powers_of_ten": 0.8, "in_ωB97M-V": {"set_by": "the saddle", "ΔH_kJ_per_mol": 72, "log10_of_the_prefactor_of_exp(−ΔH/RT)_per_s": 3.6}}}, "species": [{"species": "Rh(Me-amd)(CO)2", "name": "dicarbonyl(N,N'-dimethylacetamidinato)rhodium", "formula": "C6H9N2O2Rh", "spin": "singlet", "spins_tried": ["singlet", "triplet"], "starts_relaxed": {"by the learned potential": 30, "by DFT, until clearly higher": 2}, "in_PBE0-D3(BJ)": {"bonds_to_the_centre": [{"ligand": "Me-amd", "count": 1, "binds": "by 2 of its 2 possible donor atoms", "distances_Å": {"Rh–N": [2.067, 2.068]}, "sum_of_those_bonds'_orders": 0.77, "ligand's_intrinsic_charge_e": -0.34}, {"ligand": "CO", "count": 2, "distances_Å": {"Rh–C": 1.846}, "bond_order": 1.02, "relaxed_force_constant_N_per_m": 327, "ligand's_intrinsic_charge_e": -0.05}], "angles_degrees": {"C–Rh–C": [91], "C–Rh–N": [103, 166, 167], "N–Rh–N": [64]}, "centre's_charge_e": {"intrinsic": 0.45, "Bader": 0.65}, "dipole_moment_D": 3.95, "highest_filled_level_eV": -5.96, "orbital_gap_eV": 4.67, "zero_point_energy_kJ_per_mol": 390.3, "entropy_at_298_K_J_per_mol_K": 486, "strongest_harmonic_infrared_bands_[cm⁻¹,km/mol]": [[1432, 94], [1585, 214], [2095, 983], [2159, 716], [2997, 187]], "atoms_Å": "Rh 0.000 0.000 0.000; C 0.494 -2.272 -2.300; N -0.063 -1.763 -1.079; C -0.148 -2.470 0.038; C 0.166 -3.922 0.167; N -0.520 -1.701 1.053; C -0.473 -2.147 2.416; H -0.031 -3.170 -2.641; H 0.383 -1.520 -3.080; H 1.562 -2.512 -2.221; H -0.607 -4.426 0.747; H 0.252 -4.402 -0.804; H 1.111 -4.052 0.702; H -1.024 -3.083 2.555; H -0.939 -1.398 3.054; H 0.551 -2.303 2.781; C 0.503 1.241 -1.270; O 0.825 1.987 -2.069; C -0.048 1.313 1.296; O -0.076 2.105 2.115"}}, {"species": "H2", "name": "hydrogen", "formula": "H2", "smiles": "[H][H]", "spin": "singlet"}, {"species": "RhH(CO)2", "name": "dicarbonylhydridorhodium", "formula": "C2HO2Rh", "spin": "singlet", "spins_tried": ["singlet", "triplet"], "starts_relaxed": {"by the learned potential": 22, "by DFT, until clearly higher": 11}, "in_PBE0-D3(BJ)": {"bonds_to_the_centre": [{"ligand": "H", "count": 1, "distances_Å": {"Rh–H": 1.515}, "bond_order": 0.87, "relaxed_force_constant_N_per_m": 295, "ligand's_intrinsic_charge_e": -0.01}, {"ligand": "CO", "count": 2, "distances_Å": {"Rh–C": 1.893}, "bond_order": 0.87, "relaxed_force_constant_N_per_m": 237, "ligand's_intrinsic_charge_e": -0.06}], "angles_degrees": {"C–Rh–C": [154], "C–Rh–H": [82]}, "centre's_charge_e": {"intrinsic": 0.12, "Bader": 0.26}, "dipole_moment_D": 1.54, "highest_filled_level_eV": -6.61, "orbital_gap_eV": 3.95, "zero_point_energy_kJ_per_mol": 60.6, "entropy_at_298_K_J_per_mol_K": 331, "strongest_harmonic_infrared_bands_[cm⁻¹,km/mol]": [[164, 12], [416, 108], [2105, 1925], [2185, 63], [2248, 22]], "atoms_Å": "Rh 0.000 0.000 0.000; H 1.392 -0.580 -0.145; C 0.860 1.545 -0.677; O 1.507 2.430 -0.972; C -0.192 -1.450 1.201; O -0.146 -2.276 1.980"}}, {"species": "HMe-amd", "name": "N,N'-dimethylacetamidine", "formula": "C4H10N2", "smiles": "CN=C(C)NC", "spin": "singlet"}], "run_times": ["search over shapes, conformers and spins, with the learned potential OrbMol-v2, 4 runs (2 to 20 atoms): 10 to 184 s each on 4 vCPUs (AMD EPYC).", "PBE0-D3(BJ) relaxations and vibrations, in the DFT code (20 atoms): 524 s on 8 vCPUs (AMD EPYC).", "single points in four functionals, with PBE0's charges and bond orders, in the DFT code, 2 runs (20 to 22 atoms): 208 to 319 s each on 8 vCPUs (AMD EPYC).", "PBE0-D3(BJ) relaxations and vibrations, in the DFT code, 3 runs (2 to 16 atoms): 3 to 1,286 s each on 4 vCPUs (AMD EPYC).", "single points in four functionals, with PBE0's charges and bond orders, in the DFT code, 3 runs (2 to 16 atoms): 10 to 144 s each on 4 vCPUs (AMD EPYC).", "PBE0 single points without and with spin–orbit coupling, in the DFT code, 2 runs (20 to 22 atoms): 17 to 27 s each on 8 vCPUs (AMD EPYC).", "CCSD(T) in a triple-zeta basis, and MP2 in a quadruple-zeta one, in the DFT code (20 atoms): 29 s on one H200.", "PBE0 single points without and with spin–orbit coupling, in the DFT code, 3 runs (2 to 16 atoms): 3 to 10 s each on 4 vCPUs (AMD EPYC).", "CCSD(T) in a triple-zeta basis, and MP2 in a quadruple-zeta one, in the DFT code (2 atoms): 3 s on 4 vCPUs (AMD EPYC).", "CCSD(T) in a triple-zeta basis, and MP2 in a quadruple-zeta one, in the DFT code (6 atoms): 28 s on 8 vCPUs (AMD EPYC).", "CCSD(T) in a triple-zeta basis, and MP2 in a quadruple-zeta one, in the DFT code (16 atoms): 42 s on 16 vCPUs (AMD EPYC).", "search for the saddle point, with the learned potential OrbMol-v2, 2 runs (22 atoms): 738 to 859 s each on 4 vCPUs (AMD EPYC).", "PBE0-D3(BJ) saddle search and vibrations, in the DFT code (22 atoms): 1,660 s on 8 vCPUs (Intel Xeon).", "CCSD(T) in a triple-zeta basis, and MP2 in a quadruple-zeta one, in the DFT code (22 atoms): 35 s on one H100."]}